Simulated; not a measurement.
{"formula": "Hf2NiPdCu2In2", "space_group": "P-4m2", "property": "electric field gradients and quadrupole couplings", "method": {"name": "r²SCAN", "program": "our DFT code", "known_error": "In our tests on 74 crystals, 83 quadrupole couplings of various elements lay typically 10% from the measured ones, and within 25% four times in five, though small ones can be far off."}, "notes": ["The gradients are for atoms at rest. Vzz is the tensor's principal value of largest size. A coupling is the size of eQVzz/h, for the isotope's tabulated quadrupole moment Q (Stone, IAEA, INDC(NDS)-0833, 2021). A site's number counts its element's sites in the structure's order.", "Spin–orbit coupling is left out, which can move the gradients at and beside Hf and In. In our tests it moved some heavy elements' by next to nothing, and Bi's in Bi₂Se₃ by over half.", "The gradient at Pd is what is left of large parts that cancel. In our repeats of gradients over 0.3 × 10²¹ V/m² that passed our other checks, our DFT code's and VASP's sizes differed by over a quarter at 3 of 36 sites of Pd and 12 of 55 of Pt.", "The gradient at Ni is less sure than the known error says. In our repeats of gradients over 0.3 × 10²¹ V/m² that passed our other checks, our DFT code's and VASP's sizes differed by over a quarter at 17 of 48 sites of Ni and 12 of 44 of Ir, against 4% of all others."], "caution": "Some of these results are doubtful; see the notes after them.", "structure": {"cell": {"a": 4.484, "c": 6.434}, "sites": [["Hf", "2g", 0, 0.5, 0.2398], ["Ni", "1a", 0, 0, 0], ["Pd", "1c", 0.5, 0.5, 0.5], ["Cu", "1b", 0.5, 0.5, 0], ["Cu", "1d", 0, 0, 0.5], ["In", "2g", 0, 0.5, 0.7566]], "relaxed_in": "r²SCAN", "starting_structure": "a calculated one from the Open Quantum Materials Database"}, "values": {"sites": {"Hf": {"Vzz_1e21_V_per_m2": -1.51, "asymmetry": 0.22, "isotope": "177Hf", "quadrupole_coupling_size_MHz": 123, "highest_NQR_line_MHz": 26.2}, "Ni": {"Vzz_1e21_V_per_m2": 0.09, "asymmetry": 0.0, "isotope": "61Ni", "quadrupole_coupling_size_MHz": 0.333, "highest_NQR_line_MHz": 0.167}, "Pd": {"Vzz_1e21_V_per_m2": -0.18, "asymmetry": 0.0, "isotope": "105Pd", "quadrupole_coupling_size_MHz": 2.81, "highest_NQR_line_MHz": 0.843}, "Cu1": {"Vzz_1e21_V_per_m2": 0.43, "asymmetry": 0.0, "Vzz_axis": "along c", "isotope": "63Cu", "quadrupole_coupling_size_MHz": 2.27, "highest_NQR_line_MHz": 1.14}, "Cu2": {"Vzz_1e21_V_per_m2": -0.1, "asymmetry": 0.0, "Vzz_axis": "along c", "isotope": "63Cu", "quadrupole_coupling_size_MHz": 0.537, "highest_NQR_line_MHz": 0.269}, "In": {"Vzz_1e21_V_per_m2": 0.85, "asymmetry": 0.17, "isotope": "115In", "quadrupole_coupling_size_MHz": 15.9, "highest_NQR_line_MHz": 2.65}}}, "ground_state": {"method": "r²SCAN", "program": "our DFT code", "energy_above_hull_meV_per_atom": 18, "magnetic_order": "none"}, "notes_on_the_results": {"notes": ["At Cu2, a coarser mesh of k-points changes the gradient by 14%.", "By Löwdin's projections, Cu1's d orbitals hold 9.69 electrons, and dxy + dx²−y² − (dxz + dyz)/2 − dz² is 0.00, with z along the axis of Vzz; Cu2's d orbitals hold 9.71 electrons, and dxy + dx²−y² − (dxz + dyz)/2 − dz² is 0.00, with z along the axis of Vzz. These counts move charge from anions to cations, so they compare only between sites with like neighbours, and to about 0.03 electron. A positive imbalance makes Vzz more positive, but uneven p orbitals, which aren't counted, often outweigh it.", "At Hf, Ni, Pd and In, a coarser mesh of k-points may change the gradient by up to a quarter, or by 0.04 × 10²¹ V/m² where it is small."]}, "run_times": {"this_property": ["Our DFT code, r²SCAN single point with electric field gradients (8 atoms, 2,916 k-points): 46 s on 16 vCPUs (Intel Xeon).", "Our DFT code, r²SCAN single point with electric field gradients (8 atoms, 1,372 k-points): 54 s on 4 vCPUs (AMD EPYC).", "Our DFT code, r²SCAN single point (8 atoms, 640 k-points): 34 s on 4 vCPUs (AMD EPYC).", "Together these used 18 vCPU-minutes."]}}